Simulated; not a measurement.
{"material": "amorphous In₆₂Ga₃₈ oxide", "nominal_atomic_percent": {"Ga": 15.2, "In": 24.8, "O": 60.0}, "how_its_cells_were_made": "The learned potential PET-MAD-S 1.6 cooled 6 melts of about 100 atoms (starting temperature 3100 to 3600 K) at 68 to 79 K/ps, with its pressure corrected to DFT's, to 45% of their starting temperature, and then to 300 K in a few ps. VASP, in r²SCAN+rVV10 without spin, then relaxed each glass's atoms and volume at 0 K. Springs kept the hot anions from pairing. So fast a quench leaves more disorder than a real glass has, and the composition may really crystallise or unmix.", "cell": "Number 4 of 6. One cell's values scatter about the glass's.", "atoms_in_the_cell": {"Ga": 16, "In": 24, "O": 60}, "structure": {"method": "A learned potential's quench, last relaxed in r²SCAN+rVV10 by our DFT code.", "cubic_cell_side_angstrom": 10.736, "positions_angstrom": {"Ga": [[0.62, 8.91, 6.88], [8.37, 4.72, 2.63], [2.64, 0.09, 7.09], [7.48, 7.23, 4.07], [4.25, 8.81, 7.88], [7.84, 1.36, 3.66], [4.75, 6.5, 9.66], [0.63, 5.32, 1.18], [1.68, 8.58, 1.85], [6.42, 9.61, 3.02], [8.73, 8.54, 9.1], [9.78, 5.78, 8.43], [2.5, 5.99, 3.71], [7.49, 4.88, 10.12], [4.45, 1.35, 9.29], [5.19, 3.79, 7.9]], "In": [[3.78, 4.13, 0.91], [1.56, 0.26, 10.12], [7.43, 1.19, 8.87], [2.36, 3.13, 5.45], [5.42, 1.01, 5.63], [0.01, 1.42, 7.25], [3.61, 9.12, 4.38], [10.28, 5.92, 5.08], [6.84, 6.34, 7.18], [5.58, 3.76, 3.77], [8.28, 3.49, 6.14], [3.24, 1.19, 2.64], [4.42, 9.57, 0.46], [5.17, 6.9, 2.31], [10.69, 2.7, 3.49], [9.35, 10.64, 1.33], [9.11, 7.5, 1.47], [6.59, 1.97, 0.91], [2.92, 6.31, 6.79], [1.39, 7.35, 9.47], [0.2, 9.8, 4.17], [10.12, 2.77, 10.64], [2.1, 3.97, 8.85], [8.16, 9.57, 6.15]], "O": [[0.87, 5.57, 8.09], [3.49, 8.22, 2.16], [3.47, 10.6, 8.79], [8.87, 9.03, 0.08], [6.0, 8.7, 1.4], [5.02, 5.75, 0.59], [3.48, 4.33, 7.11], [4.9, 7.18, 7.22], [3.04, 6.0, 9.31], [0.75, 2.33, 9.11], [7.79, 9.84, 8.17], [7.27, 0.38, 2.17], [10.16, 3.99, 1.75], [6.94, 2.4, 4.89], [8.7, 1.9, 7.39], [8.13, 6.77, 8.9], [10.63, 6.58, 0.07], [5.55, 1.86, 7.71], [1.55, 5.09, 5.05], [7.07, 10.61, 4.81], [10.35, 8.0, 8.27], [2.36, 8.18, 7.69], [4.4, 10.03, 6.42], [6.7, 5.55, 3.5], [1.8, 4.18, 0.33], [0.9, 10.46, 8.15], [2.46, 1.87, 7.11], [8.11, 8.69, 3.08], [1.9, 8.95, 0.02], [10.6, 8.96, 2.21], [5.82, 0.54, 10.21], [6.36, 4.4, 6.51], [3.94, 5.11, 2.98], [7.92, 5.7, 1.01], [1.88, 9.92, 5.67], [6.77, 3.16, 9.97], [0.33, 1.06, 0.87], [2.01, 10.13, 3.07], [4.24, 2.51, 4.78], [4.82, 8.34, 9.57], [9.18, 6.37, 3.3], [9.22, 4.35, 9.5], [7.85, 7.56, 5.84], [1.36, 6.53, 2.38], [3.12, 7.2, 4.91], [0.28, 2.58, 5.6], [9.64, 0.87, 3.39], [5.7, 8.09, 4.02], [4.76, 10.72, 3.56], [0.18, 7.88, 5.34], [8.58, 1.33, 10.64], [5.97, 5.31, 8.91], [1.98, 2.68, 3.3], [9.1, 5.34, 6.74], [9.24, 4.05, 4.3], [3.33, 0.64, 0.58], [4.81, 2.66, 1.95], [7.54, 3.03, 2.47], [3.98, 3.13, 9.55], [10.06, 10.29, 6.05]]}}, "density": {"method": "The volume that VASP's r²SCAN+rVV10 gave after the learned potential's quench.", "known_error": "It was 4% from the measured density (root mean square) in 45 oxide glasses and dense films.", "g_per_cm3": 6.48}, "thermal_conductivity": {"method": "Calculated by the harmonic theory of Allen and Feldman, in r²SCAN+rVV10 without spin, by our plane-wave PAW DFT code. That relaxed the cell's atoms again at its volume, to 0.003 eV/Å, and found its force constants by perturbation theory, at 500 eV and Γ. They were interpolated to 4×4×4 wavevectors, with the long-ranged forces of the Born charges. A mode's diffusivity sums its couplings to the others by the heat flux, and we gave that sum's delta function a Gaussian's standard deviation of 1 meV, which is four spacings of the lower half of the modes. The modes have Bose–Einstein statistics, and the structure is frozen at every temperature. Anharmonicity, the long free paths of sound waves, any electrons' heat and a film's interfaces are left out.", "known_error": "It usually reads low, and it failed its check on films. For about 55 bulk oxide glasses at room temperature, it gave a median 0.8 of the measured value, and 0.65 to 1.1 for eight in ten. About a quarter of those were measured as diffusivities, which we multiplied by our own heat capacities. For 19 oxide and nitride films the median was 0.8 too, but that range was 0.5 to 1.6, and it predicted the changes between one laboratory's films no better than assuming none. In–Zn and In–Ga–Zn oxides read 0.45 to 0.75, and no oxide of Hf or Zr could be checked. Other temperatures are nearly unchecked, and the cold values can be much lower still, as Si₃N₄'s was at 100 K.", "at_300_k_w_per_m_k": 0.819, "along_x_y_and_z_at_300_k_w_per_m_k": [0.752, 0.856, 0.849], "by_temperature_w_per_m_k": {"100 K": 0.45, "150 K": 0.598, "200 K": 0.7, "250 K": 0.77, "300 K": 0.819, "400 K": 0.878, "500 K": 0.91, "600 K": 0.928}}, "dielectric_response": {"method": "Perturbation theory in r²SCAN+rVV10 by our DFT code, on a shifted 2×2×2 mesh, with the ions' part from the harmonic modes at Γ. One soft mode can dominate that part in a cell.", "known_error": "These weren't themselves checked against measurements. In 356 oxide cells both constants were a median 2% above those of a method in VASP, whose static constant erred by about 25% against measured oxides. That one was 1.6 to 1.8 times too high for five of nine films with much La or Zr, and only 0.4 to 0.6 of the four highest measured constants, those of Nb₂O₅, SrTa₂O₆, LaLuO₃ and a bismuth borate.", "electronic_dielectric_constant": 4.28, "static_dielectric_constant": 17.5, "mean_born_charges_e": {"Ga": 3.01, "In": 3.31, "O": -2.12}}, "run_times": ["r²SCAN+rVV10 relaxation, perturbation theory with a field and Allen–Feldman sums in our DFT code (100 atoms): 659 s on 16 vCPUs (AMD EPYC)."]}